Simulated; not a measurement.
{"material": "amorphous SiO₂/largely crystalline HfO₂ with an oxide layer of 50% Al and 50% Ca, at 3.6×10¹⁴ cations/cm²", "family": "thinner and thicker dipole layers between amorphous silica and largely crystalline hafnia", "design": {"dopant": "Al", "codopant": "Ca", "share": 50, "cations": 4}, "added_cations_1e14_per_cm2": {"Al": 1.81, "Ca": 1.81}, "method": "Learned potentials made this structure. NEP89 quenched the two films, and PET-MAD relaxed them, and then, with every mass set to 25 u, melted the middle of the stack at 5000 K, held it at 3200 K for 4.5 ps, cooled it to 1400 K in 9 ps and then to 100 K, and relaxed it. r²SCAN at 500 eV (PAW, Γ point, dipole correction) then relaxed it for up to 12 steps, towards 0.12 eV/Å. Atoms tagged 0 stayed where the potentials put them, and those tagged 2 moved as one body. The undoped stacks' and crystalline oxides' values were calculated beforehand in the DFT code, with the same PAW files. A threshold shift is the vacuum step of a blank, which is the same stack with a layer of HfO₂, less this stack's. The blank's layer has as many cations as this one. What HSE06 adds to the blank is taken from a blank with eight. No cell was tested for whether bonds still join the silica to the hafnia.", "check_against_measurements": "At this dose the method failed its check. With La, Al and Y, mean shifts from the blank were 0.165 V off, where predicting no shift gives 0.166, though the three came out in the measured order. From the stack with no layer, which wasn't the check's zero, they were 0.05 V off. The measured values were interpolated or scaled from other doses, and the other elements and quantities are unchecked at this one. Measured with Al alone, in other stacks: +40 mV for each 10¹⁴/cm² (Suarez-Segovia et al., IEEE Electron Device Letters), and +0.12 V for 0.56 nm of its oxide (Zheng et al., IEEE Transactions on Electron Devices, 2022). No measured shift was compared for Ca.", "limits": "There is no silicon channel, gate metal or fixed charge, and the layer was put at the interface by hand. The potentials have no explicit long-range electrostatics. PET-MAD's energies favour large dipoles more than r²SCAN's do, so it probably exaggerates differences between layers. The slab's free faces can set its gap. The melt's height is fixed by an assumed volume for each oxide, which the added thickness mostly repeats.", "note": "This is one small glass. Its step scatters from glass to glass by 0.6 to 1.2 V, depending on the layer, so only the mean of many is a prediction. A state's shares are as the DFT code divides it among the atoms, and another division would give other shares.", "zero_of_the_shifts": "The blank only adds HfO₂ to HfO₂, which should shift nothing, yet its vacuum step lies 0.21 ± 0.05 V from that of the stack with no layer, for an unknown cause. So the zero of these shifts is unsure by about that much, and those from the blank were mostly more negative than the measured ones.", "threshold_shift_of_all_cells_V": {"mean": -0.305, "standard_error": 0.076, "cells": 128, "mean_from_the_stack_with_no_layer": -0.091}, "r2SCAN": {"vacuum_step_hafnia_less_silica_eV": -1.83, "slab_gap_eV": 4.179, "highest_filled_state_shares": {"Si": 0.0, "O": 0.94, "Hf": 0.05, "Al": 0.0, "Ca": 0.0}, "lowest_empty_state_shares": {"Si": 0.0, "O": 0.44, "Hf": 0.56, "Al": 0.0, "Ca": 0.0}, "threshold_shift_V": 0.495, "largest_force_left_eV_per_angstrom": 0.255, "dopants": {"Al": {"effective_coordination_number": 4.13, "oxygen_bond_angstrom": 1.787, "share_of_its_oxygens_on_Si": 0.75, "share_of_its_oxygens_on_Hf": 0.25}, "Ca": {"effective_coordination_number": 4.95, "oxygen_bond_angstrom": 2.361, "share_of_its_oxygens_on_Si": 0.7, "share_of_its_oxygens_on_Hf": 0.4}}, "Si_O_Si_bridges": 41, "oxygens_on_one_Si": 14, "O_O_bonds": 0}, "structure_from_the_learned_potentials": {"cell_angstrom": [10.5, 10.5, 28.0], "elements": "Si O O Si Si O O O O Si O O O Si O Si O Si O O O O Si O Si Si Si Si O O Si O O O Si Si Si Si O O O O Si O O O Si O O O O O O O O Si O O O O O O O O O Si O Si O Si O Si O O O Hf O O Hf O Hf Hf Hf O O Hf Hf O Hf O O O Hf O Hf O O O O O Hf Hf O O Hf O Hf O O O O O O Hf Hf O O Hf O O O O O Hf O Hf O O O Hf O Hf O O O Hf Hf O O Hf O O O O O O Al Al Ca Ca O O O", "tags": "011110101110101011011100011100110011010010000101001111111101111000100001212211212121211222211211112122212211112111122122121122222212211212112121111111111", "positions_angstrom": [[6.169, 8.598, 8.664], [5.991, 8.202, 12.601], [9.776, 3.102, 10.06], [9.464, 9.911, 11.087], [8.71, 3.561, 15.867], [3.147, 6.063, 6.905], [2.712, 5.323, 11.375], [7.966, 6.501, 6.162], [5.391, 8.194, 10.019], [8.263, 5.183, 13.508], [9.272, 4.8, 16.791], [3.481, 0.656, 8.325], [3.963, 5.092, 16.832], [1.668, 5.991, 7.595], [6.889, 6.037, 13.602], [1.436, 3.488, 6.296], [8.2, 9.77, 12.098], [6.223, 7.479, 14.032], [7.749, 8.847, 8.855], [8.59, 4.592, 12.045], [5.001, 1.186, 10.34], [1.694, 7.719, 11.46], [9.06, 3.06, 6.642], [9.16, 4.525, 7.286], [2.323, 1.757, 8.512], [10.001, 4.092, 11.35], [2.729, 0.773, 13.349], [1.618, 6.308, 10.668], [2.502, 4.258, 5.283], [5.231, 5.897, 5.505], [8.579, 7.681, 9.622], [8.895, 1.613, 12.803], [0.892, 1.212, 9.034], [1.892, 6.64, 9.075], [6.062, 7.352, 11.218], [8.154, 0.307, 13.376], [6.396, 6.218, 6.649], [1.269, 8.875, 12.521], [6.425, 4.864, 7.586], [9.197, 1.808, 7.675], [9.481, 5.947, 14.199], [5.918, 7.503, 7.504], [6.14, 3.351, 7.009], [2.119, 2.193, 6.96], [5.834, 2.175, 8.079], [2.938, 2.773, 9.62], [3.899, 4.96, 5.932], [0.373, 10.092, 11.878], [10.445, 3.09, 5.701], [4.702, 3.563, 6.26], [4.034, 4.627, 13.558], [2.576, 9.684, 13.049], [0.233, 5.464, 10.827], [0.35, 3.425, 12.578], [5.211, 6.024, 11.456], [3.902, 2.266, 10.853], [1.435, 1.475, 14.039], [9.136, 0.548, 9.995], [7.493, 2.953, 6.126], [2.953, 1.635, 11.981], [7.562, 6.964, 10.68], [0.499, 8.183, 13.745], [9.118, 10.243, 14.568], [9.209, 6.753, 8.493], [0.376, 6.528, 6.674], [5.028, 0.92, 8.743], [9.734, 8.455, 10.407], [9.854, 1.72, 9.157], [5.696, 10.062, 8.243], [9.309, 6.097, 7.044], [1.32, 4.409, 7.656], [4.176, 4.933, 11.978], [7.467, 10.144, 20.9], [2.428, 4.499, 19.057], [2.214, 2.409, 22.665], [5.718, 3.78, 21.19], [8.926, 6.252, 18.842], [0.667, 10.104, 17.612], [3.969, 6.364, 22.293], [9.001, 9.048, 19.121], [2.217, 3.779, 21.192], [7.542, 7.664, 18.531], [9.217, 9.03, 21.192], [3.745, 7.472, 17.79], [5.72, 5.219, 22.716], [7.358, 0.32, 18.755], [3.284, 6.822, 15.91], [7.466, 7.618, 20.708], [0.469, 6.366, 22.293], [0.464, 7.618, 20.708], [9.217, 7.66, 22.666], [5.534, 3.993, 19.046], [5.448, 0.676, 15.564], [5.719, 10.469, 22.715], [0.176, 7.08, 15.298], [6.706, 0.582, 14.023], [3.994, 1.025, 14.285], [6.183, 9.038, 19.079], [2.214, 7.659, 22.668], [7.472, 3.166, 16.901], [2.216, 9.03, 21.194], [7.469, 6.365, 22.292], [3.962, 7.618, 20.709], [6.302, 6.161, 18.105], [0.467, 1.116, 22.29], [0.467, 10.143, 20.902], [0.222, 8.232, 18.38], [2.721, 1.027, 18.341], [0.822, 6.505, 17.521], [9.269, 3.752, 19.19], [0.463, 2.367, 20.706], [5.654, 1.234, 18.8], [2.049, 8.742, 19.165], [0.524, 1.357, 18.621], [7.627, 4.545, 18.387], [9.217, 10.468, 22.716], [3.961, 2.367, 20.706], [4.229, 2.379, 18.357], [0.469, 4.894, 20.903], [2.218, 10.468, 22.716], [0.802, 2.977, 17.6], [5.715, 2.41, 22.661], [9.302, 8.132, 16.674], [4.156, 5.752, 18.691], [2.22, 5.217, 22.717], [3.968, 1.116, 22.291], [9.214, 2.41, 22.662], [3.968, 4.894, 20.902], [5.715, 7.66, 22.664], [9.218, 3.781, 21.19], [4.71, 3.552, 11.332], [7.468, 1.117, 22.289], [3.967, 10.143, 20.902], [4.45, 9.792, 16.462], [1.741, 5.852, 15.06], [5.717, 9.031, 21.191], [2.806, 9.565, 17.495], [7.463, 2.37, 20.705], [9.11, 1.178, 18.715], [0.355, 4.742, 18.343], [9.218, 5.219, 22.716], [7.78, 4.006, 14.57], [7.468, 4.896, 20.9], [4.83, 2.394, 16.455], [9.877, 2.68, 15.254], [7.286, 10.34, 16.817], [10.311, 2.046, 13.662], [8.303, 9.336, 15.77], [5.505, 4.307, 15.215], [2.002, 3.868, 14.081], [1.907, 8.364, 16.117], [4.836, 7.066, 14.759], [7.137, 8.257, 15.058]]}, "structure_after_r2SCAN": {"cell_angstrom": [10.5, 10.5, 28.0], "elements": "Si O O Si Si O O O O Si O O O Si O Si O Si O O O O Si O Si Si Si Si O O Si O O O Si Si Si Si O O O O Si O O O Si O O O O O O O O Si O O O O O O O O O Si O Si O Si O Si O O O Hf O O Hf O Hf Hf Hf O O Hf Hf O Hf O O O Hf O Hf O O O O O Hf Hf O O Hf O Hf O O O O O O Hf Hf O O Hf O O O O O Hf O Hf O O O Hf O Hf O O O Hf Hf O O Hf O O O O O O Al Al Ca Ca O O O", "tags": "011110101110101011011100011100110011010010000101001111111101111000100001212211212121211222211211112122212211112111122122121122222212211212112121111111111", "positions_angstrom": [[6.169, 8.598, 8.664], [6.144, 8.359, 12.581], [9.805, 3.112, 10.003], [9.582, 9.907, 11.042], [9.222, 3.923, 15.768], [3.147, 6.063, 6.905], [2.826, 5.387, 11.335], [7.966, 6.501, 6.162], [5.411, 8.19, 10.031], [8.533, 5.311, 13.377], [9.928, 5.284, 16.429], [3.481, 0.656, 8.325], [4.508, 5.392, 16.87], [1.668, 5.991, 7.595], [7.238, 6.271, 13.573], [1.436, 3.488, 6.296], [8.345, 9.86, 12.098], [6.582, 7.725, 14.002], [7.749, 8.847, 8.855], [8.7, 4.595, 11.963], [5.044, 1.186, 10.336], [1.707, 7.704, 11.513], [9.06, 3.06, 6.642], [9.16, 4.525, 7.286], [2.323, 1.757, 8.512], [10.119, 4.048, 11.305], [2.906, 0.759, 13.437], [1.672, 6.317, 10.668], [2.502, 4.258, 5.283], [5.231, 5.897, 5.505], [8.604, 7.698, 9.61], [9.006, 1.872, 12.568], [0.892, 1.212, 9.034], [1.892, 6.64, 9.075], [6.135, 7.424, 11.249], [8.293, 0.582, 13.164], [6.396, 6.218, 6.649], [1.388, 8.92, 12.539], [6.425, 4.864, 7.586], [9.197, 1.808, 7.675], [9.884, 6.005, 13.859], [5.918, 7.503, 7.504], [6.14, 3.351, 7.009], [2.119, 2.193, 6.96], [5.834, 2.175, 8.079], [2.926, 2.705, 9.703], [3.899, 4.96, 5.932], [0.487, 10.102, 11.833], [10.445, 3.09, 5.701], [4.702, 3.563, 6.26], [4.146, 4.624, 13.518], [2.754, 9.716, 12.944], [0.322, 5.438, 10.795], [0.542, 3.38, 12.467], [5.328, 6.107, 11.614], [4.008, 2.308, 10.876], [1.567, 1.436, 14.007], [9.165, 0.525, 9.97], [7.493, 2.953, 6.126], [3.327, 1.754, 12.218], [7.619, 7.006, 10.706], [0.666, 8.357, 13.869], [9.429, 10.77, 14.347], [9.209, 6.753, 8.493], [0.376, 6.528, 6.674], [5.028, 0.92, 8.743], [9.788, 8.45, 10.375], [9.854, 1.72, 9.157], [5.696, 10.062, 8.243], [9.309, 6.097, 7.044], [1.32, 4.409, 7.656], [4.267, 4.972, 11.949], [8.201, 10.555, 20.734], [3.115, 4.633, 18.943], [2.948, 2.82, 22.499], [6.452, 4.191, 21.024], [9.501, 6.675, 18.598], [1.305, 10.606, 17.367], [4.703, 6.775, 22.127], [9.79, 9.407, 18.947], [2.951, 4.19, 21.026], [8.263, 8.198, 18.246], [9.951, 9.442, 21.027], [4.317, 7.822, 17.7], [6.454, 5.63, 22.55], [7.967, 0.823, 18.595], [3.606, 7.069, 15.941], [8.2, 8.03, 20.542], [1.203, 6.776, 22.127], [1.198, 8.028, 20.542], [9.951, 8.071, 22.5], [6.269, 4.444, 18.916], [5.785, 1.013, 15.467], [6.453, 10.88, 22.549], [0.388, 6.966, 15.239], [6.869, 0.821, 13.852], [4.024, 0.844, 14.608], [6.905, 9.505, 18.964], [2.948, 8.07, 22.502], [8.206, 3.542, 16.985], [2.95, 9.44, 21.028], [8.203, 6.776, 22.126], [4.696, 8.028, 20.543], [6.926, 6.674, 18.013], [1.202, 1.527, 22.124], [1.201, 10.554, 20.736], [0.969, 8.706, 18.052], [3.382, 1.513, 18.18], [1.509, 6.82, 17.378], [9.999, 4.211, 19.012], [1.198, 2.778, 20.54], [6.289, 1.775, 18.497], [2.714, 9.263, 18.98], [1.176, 1.786, 18.431], [8.282, 5.04, 18.341], [9.951, 10.88, 22.55], [4.695, 2.778, 20.541], [4.802, 2.95, 18.156], [1.203, 5.306, 20.737], [2.952, 10.879, 22.551], [1.41, 3.379, 17.298], [6.449, 2.821, 22.495], [9.818, 8.43, 16.486], [4.969, 6.247, 18.605], [2.954, 5.628, 22.552], [4.702, 1.527, 22.125], [9.949, 2.821, 22.496], [4.702, 5.305, 20.736], [6.449, 8.071, 22.498], [9.952, 4.192, 21.024], [4.812, 3.654, 11.189], [8.202, 1.528, 22.123], [4.701, 10.554, 20.737], [5.299, 10.089, 16.644], [2.119, 6.037, 14.995], [6.451, 9.442, 21.026], [3.488, 10.054, 17.329], [8.197, 2.78, 20.54], [9.795, 1.559, 18.658], [1.144, 5.063, 18.232], [9.953, 5.63, 22.55], [8.108, 4.253, 14.581], [8.202, 5.307, 20.734], [5.307, 2.813, 16.207], [10.283, 2.972, 15.078], [8.025, 10.573, 16.757], [10.44, 1.983, 13.598], [8.859, 9.636, 15.533], [5.792, 4.726, 15.002], [2.059, 3.902, 14.104], [2.481, 8.759, 16.146], [5.256, 7.262, 14.835], [7.623, 8.568, 14.868]]}, "run_times": ["melt and quench of 2 cells with the learned potential PET-MAD, 64 runs (153 atoms): 3,004 to 7,152 s each on 4 vCPUs (AMD EPYC).", "r²SCAN relaxation, 128 runs (153 atoms): 80 to 699 s each on 16 vCPUs (AMD EPYC, Intel Xeon).", "HSE06 single point, 4 runs (153 atoms): 375 to 753 s each on 16 vCPUs (AMD EPYC, Intel Xeon)."]}